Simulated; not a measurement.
{"formula": "PtBr2", "space_group": "P2_1/c", "property": "electric field gradients and quadrupole couplings", "method": {"name": "r²SCAN+rVV10", "program": "dft", "known_error": "In our tests on 74 crystals, 83 quadrupole couplings of various elements lay typically 10% from the measured ones, and within 25% four times in five, though small ones can be far off."}, "notes": ["The gradients are for atoms at rest. Vzz is the tensor's principal value of largest size. A coupling is the size of eQVzz/h, for the isotope's tabulated quadrupole moment Q (Stone, IAEA, INDC(NDS)-0833, 2021). A site's number counts its element's sites in the structure's order.", "Spin–orbit coupling is left out, which can move the gradients at and beside Pt. In our tests it moved some heavy elements' by next to nothing, and Bi's in Bi₂Se₃ by over half.", "The remaining notes are on the crystal's structure and ground state.", "In our tests on compounds of Rh, Ir, Pd, Pt or Au with oxygen or a halogen, the gap in r²SCAN+rVV10 was typically 30 to 50% narrower than HSE06's, which may itself be too wide.", "With spin–orbit coupling a gap in r²SCAN+rVV10 is usually too narrow, so it needn't be nearer the real one than the gap without."], "structure": {"cell": {"a": 5.974, "b": 8.403, "c": 6.507, "beta": 99.86}, "sites": [["Pt", "4e", 0.2414, 0.1271, 0.4874], ["Br", "4e", 0.0108, 0.5686, 0.7642], ["Br", "4e", 0.4681, 0.1803, 0.2169]], "relaxed_in": "r²SCAN+rVV10", "starting_structure": "a calculated one from the Alexandria database"}, "values": {"sites": {"Pt": {"Vzz_1e21_V_per_m2": null}, "Br1": {"Vzz_1e21_V_per_m2": -44.2, "asymmetry": 0.33, "Vzz_axis": "at 89° to its shortest bond (to Pt)", "isotope": "79Br", "quadrupole_coupling_size_MHz": 330, "highest_NQR_line_MHz": 168}, "Br2": {"Vzz_1e21_V_per_m2": -46.2, "asymmetry": 0.54, "Vzz_axis": "at 90° to its shortest bond (to Pt)", "isotope": "79Br", "quadrupole_coupling_size_MHz": 345, "highest_NQR_line_MHz": 181}}}, "ground_state": {"method": "r²SCAN+rVV10", "program": "dft", "energy_above_hull_meV_per_atom": 34, "magnetic_order": "none"}, "notes_on_the_results": {"notes": ["In 10²¹ V/m², Vzz comes out as −16.9 (asymmetry 0.14) at Pt. That isn't given as a value, since it's what is left of large parts that cancel, on which our codes have disagreed.", "By Löwdin's projections, Br1's p orbital along the axis of Vzz holds 1.97 electrons, and the two across it 1.60 each on average; Br2's p orbital along the axis of Vzz holds 1.98 electrons, and the two across it 1.60 each on average. These counts move charge from anions to cations, so they compare only between sites with like neighbours, and to about 0.03 electron. In our tests such counts followed large changes of a gradient, but not always those of about 10%."]}, "run_times": {"this_property": ["r²SCAN+rVV10 single point with electric field gradients (12 atoms, 120 k-points): 8 s on 16 vCPUs (Intel Xeon).", "r²SCAN+rVV10 single point (12 atoms, 120 k-points): 11 s on 16 vCPUs (Intel Xeon).", "Together these used 5.1 vCPU-minutes."]}}